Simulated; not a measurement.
{"formula": "MoSe4Br", "space_group": "P-1", "property": "refractive index and optical absorption", "method": {"name": "r²SCAN+rVV10 by independent particles, moved to HSE06's gap, without excitons, local fields, phonons or spin–orbit coupling", "program": "dft", "known_error": "In our tests on 54 crystals with direct gaps over 1.2 eV, it missed the refractive index measured below the gap by 3% on average, while Abbe numbers were about a quarter too high, and absorption near the edge was often only half the measured."}, "notes": ["Local fields would lower the index and the absorption most for light polarised perpendicular to its chains.", "The onsets share the error of HSE06's gap. We have no test on such crystals, and in our tests on other compounds of early transition metals HSE06 was usually wider than the measured gap, mostly an edge of absorption, by 0.4 to 1.0 eV.", "Coordinates of k are in the reciprocal axes of the conventional cell.", "The remaining notes are on the crystal's structure and ground state.", "The gap in r²SCAN+rVV10 is typically 20 to 30% too narrow, by our tests."], "caution": "Some of these results are doubtful; see the notes after them.", "values": {"refractive_index_at_long_wavelengths": 3.07, "electronic_permittivity": 9.41, "refractive_index_at_589_nm": 3.71, "refractive_index_at_589_nm_by_polarisation": {"at 8° from b": 3.17, "along a": 3.68, "perpendicular to the ab plane": 4.2}, "birefringence_at_long_wavelengths": 0.564, "birefringence_at_589_nm": 1.033, "abbe_number": null, "onset_of_direct_absorption_at_1_per_μm_eV": 2.09, "onset_above_band_gap_eV": 0.3, "onset_of_direct_absorption_at_10_per_μm_eV": 2.38, "direct_absorption_at_589_nm_per_μm": 1.1, "efficiency_of_an_ideal_solar_cell_0.5_μm_thick_by_direct_absorption_percent": 18.2}, "structure": {"cell": {"a": 6.389, "b": 7.322, "c": 7.753, "alpha": 114.04, "beta": 104.48, "gamma": 100.16}, "sites": [["Mo", "2i", 0.2207, 0.0004, 0.499], ["Se", "2i", 0.0252, 0.8459, 0.6791], ["Se", "2i", 0.1255, 0.3289, 0.6955], ["Se", "2i", 0.3912, 0.8995, 0.2034], ["Se", "2i", 0.4614, 0.7554, 0.5397], ["Br", "2i", 0.2554, 0.3815, 0.0811]], "relaxed_in": "r²SCAN+rVV10", "starting_structure": "a guess, made by putting other elements into another crystal's structure, and relaxing or resizing it with learned potentials"}, "ground_state": {"method": "r²SCAN+rVV10", "program": "dft", "energy_above_hull_meV_per_atom": 0, "magnetic_order": "none"}, "notes_on_the_results": {"notes": ["Every transition is moved up by 0.48 eV, which makes the least direct gap 1.95 eV, as in HSE06. The band gap in HSE06 is 1.79 eV, and without phonons nothing is absorbed between the two.", "The transition across r²SCAN+rVV10's least direct gap, at a point near k = (−0.18, 0.53, 0.06), is weak: its Kane energy 2|p|²/m is 0.10 eV, as a mean over polarisations. The first transition at that point whose mean Kane energy is 1 eV or more lies 1.24 eV higher.", "Some polarisation reaches 1 per μm at 1.97 eV, and at 2.29 eV all of them do, a spread of 0.32 eV. The first polarisation lies at 11° from a and the last at 18° from b, 70° apart.", "Up to 9 eV, the mean ε₂, smoothed by 0.1 eV, has a peak of 14 at 3.5 eV.", "Light of 589 nm lies above the direct gap, so the index there is the real part of a complex one, which we haven't tested and which can change fast with the wavelength. The mean index rises by 0.5967 from 656 to 486 nm, for an Abbe number of 4.5, which doesn't count, since the crystal absorbs at or near those wavelengths.", "Sunlight (AM1.5G) offers 20.0 mA/cm² above the band gap of 1.79 eV, of which a film 500 nm thick on a mirror, with no reflection at its front, absorbs 13.4 by direct transitions. With only the radiative loss of a perfect absorber with that gap, a film's efficiency would be 18.2%."]}, "run_times": {"this_property": ["HSE06 single point with band energies (12 atoms, 60 k-points, bands at 12 k-points): 21 s on 32 vCPUs (AMD EPYC).", "r²SCAN+rVV10 single point with independent-particle optics (12 atoms, 64 k-points, 151 bands, k·p interpolation between the k-points): 17 s on 16 vCPUs (AMD EPYC).", "r²SCAN+rVV10 single point with independent-particle optics (12 atoms, 64 k-points, 1 k-point for the optics, 29 empty bands): 23 s on 16 vCPUs (Intel Xeon).", "Together these used 22 vCPU-minutes."]}}